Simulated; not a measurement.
{"formula": "Mg5NiAu4", "space_group": "P4/mmm", "property": "relaxed structure and formation energy", "method": {"name": "r²SCAN", "program": "dft", "known_error": "On alloys and other crystals with few anions or none in our tests, it missed measured formation enthalpies by 0.05 eV per atom and volumes by 1.5% on average. Its competing phases and elements may have used any of our builds. Put on one zero, their energies agreed within 0.13 meV per atom in nine of ten, but about one magnetic run in fifty ended in another state."}, "notes": ["A learned potential took the relaxation's first steps, and DFT finished it. No distortion of lower symmetry was looked for, except any that an order of spins or orbitals brings, so the crystal may be unstable against one.", "The values with spin–orbit coupling rest on a further run, with no atom moved. All the others leave it out.", "The hull is built from a list of measured and predicted phases of these elements, in the same method. Most of those were relaxed by a learned potential and then loosely by DFT, which in a few left the potential's cell as it was.", "In our tests the cohesive energies of 22 transition metals missed by 0.4 eV per atom on average, and a compound carries its elements' errors in proportion.", "The states at the Fermi level are averaged over about 0.1 eV.", "A label such as Mg1 counts that element's sites, in the structure's order.", "The formation energy is relative to hcp Mg, ferromagnetic fcc Ni and fcc Au.", "Our list of phases has no other structure of this formula, so none was compared."], "values": {"formation_energy_eV_per_atom": -0.495, "energy_above_hull_meV_per_atom": 35, "cohesive_energy_eV_per_atom": 3.19, "band_gap_eV": 0.0, "states_at_fermi_level_per_eV_per_atom": 0.3, "unenhanced_sommerfeld_coefficient_mJ_per_K2_per_mol_of_atoms": 0.72, "density_g_per_cm3": 9.6, "volume_Å3_per_atom": 16.75, "magnetic_order": "none", "formation_energy_with_spin_orbit_eV_per_atom": -0.503, "band_gap_with_spin_orbit_eV": 0.0, "states_at_fermi_level_with_spin_orbit_per_eV_per_atom": 0.31, "dimensions_of_bonding": 3, "is_polar": false, "nearest_neighbours_Å": {"Mg–Ni": 2.69, "Mg–Au": 2.79}, "neighbours": {"Mg1": "8 Au at 2.83 Å and 6 Mg (4 at 3.23 and 2 at 3.32 Å)", "Mg2": "8 Au (4 at 2.82 and 4 at 2.84 Å) and 6 Mg (4 at 3.23, 1 at 3.28 and 1 at 3.32 Å)", "Mg3": "4 Ni at 2.69 Å, 4 Au at 2.79 Å and 6 Mg (1 at 2.84, 4 at 3.23 and 1 at 3.28 Å)", "Ni": "8 Mg at 2.69 Å and 2 Au at 3.02 Å", "Au1": "8 Mg (4 at 2.82 and 4 at 2.83 Å) and 6 Au (4 at 3.23, 1 at 3.33 and 1 at 3.34 Å)", "Au2": "8 Mg (4 at 2.79 and 4 at 2.84 Å), 1 Ni at 3.02 Å and 5 Au (4 at 3.23 and 1 at 3.33 Å)"}, "shortest_distances_of_other_pairs_Å": {"Ni–Ni": 3.23}, "lowest_mixture_of_other_formulas": [{"formula": "MgAu", "space_group": "Pm-3m", "share_of_atoms": 0.65, "formation_energy_eV_per_atom": -0.61, "structure_is_from": "the Materials Project"}, {"formula": "Mg5Au3", "space_group": "I4/mcm", "share_of_atoms": 0.2, "formation_energy_eV_per_atom": -0.542, "structure_is_from": "Alexandria"}, {"formula": "MgNi2", "space_group": "P6_3/mmc", "share_of_atoms": 0.15, "formation_energy_eV_per_atom": -0.167, "structure_is_from": "the Materials Project"}], "energy_above_that_mixture_meV_per_atom": 35}, "structure": {"cell": {"a": 3.232, "c": 16.031}, "sites": [["Mg", "1a", 0, 0, 0], ["Mg", "2g", 0, 0, 0.207], ["Mg", "2g", 0, 0, 0.4113], ["Ni", "1d", 0.5, 0.5, 0.5], ["Au", "2h", 0.5, 0.5, 0.1043], ["Au", "2h", 0.5, 0.5, 0.3119]], "relaxed_in": "r²SCAN", "before_relaxation": {"source": "a calculated one from the Alexandria database", "space_group": "P4/mmm", "cell": {"a": 3.294, "c": 15.998}, "sites": [["Mg", "1a", 0, 0, 0], ["Mg", "2g", 0, 0, 0.2063], ["Mg", "2g", 0, 0, 0.4106], ["Ni", "1d", 0.5, 0.5, 0.5], ["Au", "2h", 0.5, 0.5, 0.1041], ["Au", "2h", 0.5, 0.5, 0.3116]]}}, "notes_on_the_results": {"notes": ["No lower state came from starting with parallel or opposed spins. The first, coarse run had moments, which died in the relaxation."]}, "run_times": {"relaxation_and_ground_state": ["The learned potential PET-OMat, first guess at the structure, which DFT may not use (10 atoms): 12 s on 4 vCPUs (AMD EPYC).", "r²SCAN single point, 6 runs (10 atoms): from 9 s (256 k-points, light settings) to 23 s (256 k-points, spin-polarised, light settings) on 4 vCPUs (AMD EPYC), summing to 1.7 min.", "r²SCAN single point, 4 runs (20 atoms, 128 k-points, spin-polarised, light settings): 10 to 20 s each on 16 vCPUs (AMD EPYC), summing to 64 s.", "r²SCAN relaxation, 2 runs (10 atoms, 256 k-points, spin-polarised, 5 steps): 15 to 17 s each on 16 vCPUs (AMD EPYC).", "r²SCAN single point with band energies (10 atoms, 288 k-points, bands at 145 k-points): 11 s on 16 vCPUs (AMD EPYC).", "r²SCAN single point with density of states (10 atoms, 162 k-points, 1,296-point k-mesh for the density of states): 18 s on 4 vCPUs (AMD EPYC).", "r²SCAN+SOC single point with density of states (10 atoms, 162 k-points, 1,296-point k-mesh for the density of states): 33 s on 16 vCPUs (AMD EPYC).", "Together these used 46 vCPU-minutes."]}}